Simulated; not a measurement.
{"formula": "CsUVO6", "space_group": "P2_1/c", "property": "surface energy and band edges", "of": {"face": "(0 0 1)", "termination": "O, with O at 0.23 Å and U at 0.59 Å beneath it as cut"}, "method": {"name": "r²SCAN on a slab, with HSE06 for the band edges that are marked so", "program": "dft", "known_error": "In our tests on ten faces, ionisation energies were on average 0.4 eV off in HSE06 and 0.8 in r²SCAN, and up to 1.1 and 1.7 too low (MgO), and seven faces' affinities 0.3 and 0.4 eV off on average, and up to 0.9 and 1.2; the surface energy is untested."}, "notes": ["The band edges are the crystal's own, and leave out the face's states in the gap.", "The cut breaks 12.8 Cs–O (3.13 to 3.57 Å) and 6.4 U–O (2.32 to 2.34 Å) bonds per nm², for the two new faces together.", "The slab is bare and stoichiometric. A learned potential (PET-OMat) chose its cut and starting positions, from which r²SCAN relaxed it, with its middle held. A reconstruction may have been missed.", "The remaining notes are on the crystal's structure and ground state.", "Where empty 5f levels set the gap, that in r²SCAN can be far narrower than a hybrid functional's, and we haven't tested it against measurement.", "With spin–orbit coupling a gap in r²SCAN is usually too narrow, so it needn't be nearer the real one than the gap without."], "caution": "The crystal's structure or ground state is in some doubt; see the notes after the results.", "values": {"surface_energy_J_per_m2": 0.61, "ionisation_energy_eV": 6.3, "electron_affinity_eV": 3.87, "ionisation_energy_hse06_eV": 7.1, "electron_affinity_hse06_eV": 3.18, "gap_at_face_eV": 2.23, "filled_surface_states_above_valence_top_eV": 0.2, "tensile_surface_stress_averaged_over_directions_N_per_m": 0.1, "outer_atoms_move_out_from_slab_middle_A": {"O": -0.09}}, "structure": {"cell": {"a": 7.443, "b": 8.424, "c": 10.529, "beta": 105.81}, "sites": [["Cs", "4e", 0.0378, 0.2306, 0.3641], ["U", "4e", 0.4873, 0.021, 0.1806], ["V", "4e", 0.3963, 0.6481, 0.9439], ["O", "4e", 0.1762, 0.6327, 0.9301], ["O", "4e", 0.2403, 0.0639, 0.1236], ["O", "4e", 0.2667, 0.023, 0.7613], ["O", "4e", 0.4234, 0.7091, 0.7841], ["O", "4e", 0.466, 0.0595, 0.3938], ["O", "4e", 0.4682, 0.6566, 0.5055]], "relaxed_in": "r²SCAN", "starting_structure": "a measured one from the Crystallography Open Database", "slab": {"atoms": 108, "thickness_A": 30.4, "surface_cell": {"a": 7.44, "b": 8.42, "gamma": 90.0}}}, "ground_state": {"method": "r²SCAN", "program": "dft", "energy_above_hull_meV_per_atom": 0, "magnetic_order": "none"}, "notes_on_the_results": {"notes": ["The band edges in HSE06 rest on its gap for the crystal, of 3.91 eV. Spin–orbit coupling, which is left out, may narrow this gap, as it does those of UO₃'s forms by 0.4 to 1.0 eV (Wei et al., 2025). Without it, HSE06's gaps for four of those are 0.3 to 1.3 eV wider than the measured ones. A uranyl group also absorbs light from about 2.5 eV (Skrodzki et al., 2018, Sci. Rep. 8, 11629), by an excitation within the group, which a band gap leaves out.", "The values leave out spin–orbit coupling, which takes the crystal's gap from 2.43 to 2.06 eV, and can move both band edges.", "Another cut of this face gives 0.53 J/m².", "The remaining notes are on the crystal's structure and ground state.", "Learned potentials relaxed some other structures of this formula and put them higher, and DFT didn't calculate them, so one may still be lower.", "The ground state's band edges weren't searched for again with spin–orbit coupling, so its gap with that may be too wide."]}, "run_times": {"this_property": ["The learned potential PET-OMat, first guess at the structure, which DFT may not use (36 atoms): 10 s on 4 vCPUs (Intel Xeon).", "The learned potential PET-OMat, screening and relaxations of candidate slabs, 4 runs: from 3.6 min (at most 128 atoms, 1 face) to 15 min (at most 128 atoms, 14 faces) on 16 vCPUs, summing to 29 min.", "r²SCAN relaxation in a fixed cell, 12 runs (cell with vacuum): from 35 s (72 atoms, 4 k-points, 5 steps) to 4.2 min (180 atoms, 3 k-points, 8 steps) on 16 vCPUs (AMD EPYC), summing to 19 min.", "r²SCAN single point, 20 runs: from 11 s (36 atoms, 24 k-points) to 1.8 min (180 atoms, 3 k-points, cell with vacuum) on 16 vCPUs (AMD EPYC), summing to 15 min.", "r²SCAN single point (36 atoms, 21 k-points): 27 s on 4 vCPUs (AMD EPYC).", "r²SCAN single point with band energies, 6 runs (cell with vacuum): from 88 s (108 atoms, 6 k-points, bands at 14 k-points) to 4.1 min (180 atoms, 3 k-points, bands at 11 k-points) on 16 vCPUs (AMD EPYC), summing to 16 min.", "r²SCAN single point with band energies, 2 runs (36 atoms, bands at 1 k-point): 19 s (12 k-points) and 21 s (18 k-points) on 4 vCPUs (AMD EPYC).", "HSE06 single point with band energies (36 atoms, 18 k-points, bands at 1 k-point): 3.7 min on 32 vCPUs (AMD EPYC).", "HSE06 single point, 6 runs (cell with vacuum): from 30 min (72 atoms, 4 k-points) to 1.8 h (108 atoms, 2 k-points) on 32 vCPUs, summing to 5.7 h.", "Together these used 204 vCPU-hours.", "These runs were for 6 cuts of its faces together."]}}